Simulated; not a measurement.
{"formula": "Rb3PuF6", "space_group": "P2_1/c", "property": "refractive index and optical absorption", "method": {"name": "r²SCAN by independent particles, moved to HSE06's gap, without excitons, local fields, phonons or spin–orbit coupling", "program": "dft", "known_error": "We have no test on magnets, and in our tests on 54 other crystals with direct gaps over 1.2 eV, it missed the refractive index measured below the gap by 3% on average."}, "notes": ["Spin–orbit coupling, which is left out, splits a partly filled f shell, and may change the gap and this spectrum markedly.", "The onsets share the error of HSE06's gap. We have no test on such magnets, and in our tests on four magnetic dioxides of actinides HSE06 missed the measured gap by 0.3 eV on average.", "Coordinates of k are in the reciprocal axes of the conventional cell.", "The remaining notes are on the crystal's structure and ground state.", "A partly filled 5f shell has several states in r²SCAN, and a calculation can end in one that is up to 0.1 eV per atom above the lowest, with another gap and another ranking of the magnetic orders.", "r²SCAN puts the filled 5f levels of plutonium too high and the empty ones too low, so the real gap may be much wider than r²SCAN's, as it was by 1.5 to 2 eV in our tests of three dioxides.", "With spin–orbit coupling a gap in r²SCAN is usually too narrow, so it needn't be nearer the real one than the gap without.", "r²SCAN can choose the wrong magnetic order, or give one to a crystal that really has none."], "caution": "Some of these results are doubtful; see the notes after them.", "structure": {"cell": {"a": 6.669, "b": 6.916, "c": 11.539, "beta": 124.72}, "sites": [["Rb", "2a", 0, 0, 0], ["Rb", "4e", 0.226, 0.0526, 0.7479], ["Pu", "2d", 0.5, 0, 0.5], ["F", "4e", 0.1732, 0.1854, 0.4406], ["F", "4e", 0.2489, 0.7369, 0.4255], ["F", "4e", 0.3998, 0.0652, 0.2757]], "relaxed_in": "r²SCAN", "starting_structure": "a calculated one from the Alexandria database"}, "values": {"refractive_index_at_long_wavelengths": 1.44, "electronic_permittivity": 2.08, "refractive_index_at_589_nm": 1.45, "refractive_index_at_589_nm_by_polarisation": {"at 12° from c": 1.44, "along b": 1.45, "at 23° from a": 1.45}, "birefringence_at_long_wavelengths": 0.011, "birefringence_at_589_nm": 0.012, "abbe_number": 73, "onset_of_direct_absorption_at_1_per_μm_eV": 5.8, "onset_above_band_gap_eV": 2.31, "onset_of_direct_absorption_at_10_per_μm_eV": 6.14, "direct_absorption_at_589_nm_per_μm": 0, "efficiency_of_an_ideal_solar_cell_0.5_μm_thick_by_direct_absorption_percent": 0.0}, "ground_state": {"method": "r²SCAN", "program": "dft", "energy_above_hull_meV_per_atom": 30, "magnetic_order": "ferromagnetic", "kind_of_order_is_decided_in_this_method": false}, "notes_on_the_results": {"notes": ["Every transition is moved up by 2.09 eV, which makes the least direct gap 3.49 eV, as in HSE06. That is also its band gap.", "The transition across r²SCAN's least direct gap, at the zone-boundary point k = (0.5, 0, 0), is forbidden or nearly so: its Kane energy 2|p|²/m is under 0.01 eV. No transition at that point up to 3.0 eV higher has a mean Kane energy of 1 eV.", "Direct absorption that is under 1 per μm, but can still matter in a thick piece, begins at the least direct gap of 3.49 eV.", "Some polarisation reaches 1 per μm at 5.68 eV, and at 5.89 eV all of them do, a spread of 0.20 eV. The first polarisation lies along b and the last at 58° from c, 90° apart. In between, the strongest absorption falls back to 1.3 per μm, at 5.80 eV.", "Up to 10 eV, the mean ε₂, smoothed by 0.1 eV, has peaks of 0.69 at 6.3 eV and 0.23 at 8.8 eV.", "The shift exceeds the gap that it corrects, so the strength of the absorption near the edge is uncertain. Where that absorption is strong, the index is uncertain too, even at long wavelengths. In a magnet one shift for all transitions is crude, and those within an ion's own shell, which colour many such crystals, are missing. With Pu, spin–orbit coupling could lower the edge by anything from almost nothing to about 1.2 eV, and no value from this spectrum is corrected for that. If p, d or f levels of Pu form a band edge, spin–orbit coupling mixes them, which can brighten a weak or forbidden transition, though not one that parity forbids, and can shrink the spread between polarisations. r²SCAN misplaces the f levels of Pu, so the transitions from or to them are unreliable.", "The remaining notes are on the crystal's structure and ground state.", "The ground state's moments on plutonium are the spins alone, without the orbital moments that spin–orbit coupling brings. The real moments on plutonium, and their order, may be quite different, or they may vanish.", "The magnetic order is undecided, since the lowest states are too close to rank with confidence."]}, "run_times": {"this_property": ["HSE06 single point with band energies, 2 runs (20 atoms, 18 k-points, bands at 8 k-points, spin-polarised): 6.8 to 11 min each on 16 vCPUs.", "PBEsol+U single point, 2 runs (20 atoms, 8 k-points, spin-polarised): 13 to 87 s each on 4 vCPUs (AMD EPYC).", "PBEsol+U search for the lowest filling of the orbitals (20 atoms, 8 k-points, spin-polarised, light settings): 2.7 min on 4 vCPUs (AMD EPYC).", "r²SCAN single point with independent-particle optics, 2 runs (20 atoms, 100 k-points, spin-polarised): 70 s (1 k-point for the optics, 53 empty bands) and 35 min (107 empty bands, k·p interpolation between the k-points) on 16 vCPUs.", "Together these used 15 vCPU-hours."]}}